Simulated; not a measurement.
{"material": "amorphous Zr₅₇Mg₂₉La₁₄ oxide", "nominal_atomic_percent": {"La": 5.3, "Mg": 10.98, "O": 62.12, "Zr": 21.59}, "how_its_cells_were_made": "The learned potential PET-MAD-S 1.6 cooled 6 melts of about 100 atoms (starting temperature 3600 to 4200 K) at 80 to 93 K/ps, with its pressure corrected to DFT's, to 45% of their starting temperature, and then to 300 K in a few ps. VASP, in r²SCAN+rVV10 without spin, then relaxed each glass's atoms and volume at 0 K. Springs kept the hot anions from pairing. So fast a quench leaves more disorder than a real glass has, and the composition may really crystallise or unmix.", "cell": "Number 4 of 6. One cell's values scatter about the glass's.", "atoms_in_the_cell": {"La": 6, "Mg": 11, "O": 64, "Zr": 22}, "structure": {"method": "A learned potential's quench, last relaxed in r²SCAN+rVV10 by our DFT code.", "cubic_cell_side_angstrom": 10.93, "positions_angstrom": {"La": [[2.78, 7.24, 9.52], [8.45, 3.31, 8.06], [0.67, 1.63, 6.08], [7.97, 7.3, 2.13], [2.54, 10.67, 0.22], [5.91, 4.52, 4.39]], "Mg": [[7.7, 7.17, 5.5], [6.43, 5.85, 7.56], [9.75, 9.37, 4.76], [5.6, 2.05, 10.3], [0.81, 6.86, 5.45], [0.7, 4.14, 2.44], [2.84, 4.35, 0.37], [8.07, 0.33, 10.62], [7.7, 8.21, 9.25], [2.4, 4.82, 4.25], [9.53, 10.1, 7.66]], "O": [[1.71, 10.84, 2.54], [7.72, 8.74, 4.28], [2.67, 3.94, 2.32], [3.99, 6.1, 0.55], [8.07, 5.91, 4.02], [4.07, 8.98, 10.65], [8.31, 9.3, 0.14], [4.55, 3.74, 10.33], [10.03, 5.23, 8.91], [2.62, 0.41, 7.17], [9.84, 0.41, 4.23], [9.76, 4.4, 2.58], [9.62, 8.41, 8.72], [4.84, 3.64, 6.34], [1.26, 8.24, 0.28], [5.87, 8.51, 2.13], [10.71, 5.16, 6.14], [4.82, 1.74, 8.2], [4.44, 8.49, 4.58], [9.67, 0.24, 9.26], [0.85, 6.86, 7.82], [1.89, 1.75, 10.18], [8.07, 10.69, 6.5], [9.84, 7.63, 5.69], [0.84, 6.02, 3.59], [0.92, 5.37, 0.81], [2.49, 3.13, 7.12], [7.26, 1.59, 9.3], [8.83, 1.17, 1.41], [3.97, 5.94, 3.98], [9.91, 7.2, 0.67], [1.29, 3.18, 4.36], [6.65, 4.6, 9.07], [2.37, 5.66, 6.07], [7.69, 7.33, 7.57], [7.03, 2.12, 6.54], [0.05, 10.23, 6.42], [2.61, 8.15, 2.51], [6.41, 2.97, 1.21], [5.3, 0.01, 5.97], [9.79, 3.2, 10.85], [2.33, 4.8, 9.26], [1.22, 9.57, 9.15], [1.93, 8.52, 5.33], [9.51, 2.72, 5.74], [3.48, 8.35, 7.52], [6.53, 7.21, 10.57], [4.51, 10.56, 3.07], [6.01, 0.32, 0.51], [8.08, 5.04, 0.63], [2.62, 0.79, 4.74], [6.55, 9.81, 9.08], [3.72, 1.56, 1.39], [4.45, 5.91, 7.99], [8.16, 5.08, 6.47], [0.12, 10.82, 0.38], [5.84, 6.49, 5.77], [4.54, 2.36, 3.94], [10.93, 2.8, 8.2], [7.85, 3.08, 3.74], [10.52, 8.92, 2.83], [6.03, 5.76, 2.16], [6.9, 0.52, 3.6], [0.51, 2.1, 2.06]], "Zr": [[0.72, 7.39, 2.06], [8.14, 1.37, 5.04], [6.01, 5.2, 0.03], [10.54, 0.34, 2.32], [10.45, 9.07, 10.44], [9.67, 6.7, 7.45], [5.99, 9.76, 4.31], [4.4, 7.01, 2.34], [6.47, 0.45, 7.74], [3.91, 7.0, 6.07], [0.01, 1.72, 9.98], [9.38, 4.53, 4.69], [4.11, 3.91, 8.28], [4.05, 1.69, 6.13], [5.48, 1.38, 2.33], [1.13, 4.65, 7.65], [2.45, 2.0, 2.99], [2.8, 9.7, 3.9], [8.41, 3.15, 1.67], [5.93, 9.24, 0.13], [1.83, 9.58, 7.26], [10.04, 5.26, 10.89]]}}, "density": {"method": "The volume that VASP's r²SCAN+rVV10 gave after the learned potential's quench.", "known_error": "It was 4% from the measured density (root mean square) in 45 oxide glasses and dense films.", "g_per_cm3": 5.25}, "thermal_conductivity": {"method": "Calculated by the harmonic theory of Allen and Feldman, in r²SCAN+rVV10 without spin, by our plane-wave PAW DFT code. That relaxed the cell's atoms again at its volume, to 0.003 eV/Å, and found its force constants by perturbation theory, at 500 eV and Γ. They were interpolated to 4×4×4 wavevectors, with the long-ranged forces of the Born charges. A mode's diffusivity sums its couplings to the others by the heat flux, and we gave that sum's delta function a Gaussian's standard deviation of 1.1 meV, which is four spacings of the lower half of the modes. The modes have Bose–Einstein statistics, and the structure is frozen at every temperature. Anharmonicity, the long free paths of sound waves, any electrons' heat and a film's interfaces are left out.", "known_error": "It usually reads low, and it failed its check on films. For about 55 bulk oxide glasses at room temperature, it gave a median 0.8 of the measured value, and 0.65 to 1.1 for eight in ten. About a quarter of those were measured as diffusivities, which we multiplied by our own heat capacities. For 19 oxide and nitride films the median was 0.8 too, but that range was 0.5 to 1.6, and it predicted the changes between one laboratory's films no better than assuming none. In–Zn and In–Ga–Zn oxides read 0.45 to 0.75, and no oxide of Hf or Zr could be checked. Other temperatures are nearly unchecked, and the cold values can be much lower still, as Si₃N₄'s was at 100 K.", "at_300_k_w_per_m_k": 1.0, "along_x_y_and_z_at_300_k_w_per_m_k": [1.01, 1.04, 0.951], "by_temperature_w_per_m_k": {"100 K": 0.469, "150 K": 0.679, "200 K": 0.828, "250 K": 0.93, "300 K": 1.0, "400 K": 1.09, "500 K": 1.13, "600 K": 1.16}}, "dielectric_response": {"method": "Perturbation theory in r²SCAN+rVV10 by our DFT code, on a shifted 2×2×2 mesh, with the ions' part from the harmonic modes at Γ. One soft mode can dominate that part in a cell.", "known_error": "These weren't themselves checked against measurements. In 356 oxide cells both constants were a median 2% above those of a method in VASP, whose static constant erred by about 25% against measured oxides. That one was 1.6 to 1.8 times too high for five of nine films with much La or Zr, and only 0.4 to 0.6 of the four highest measured constants, those of Nb₂O₅, SrTa₂O₆, LaLuO₃ and a bismuth borate.", "electronic_dielectric_constant": 4.29, "static_dielectric_constant": 23.8, "mean_born_charges_e": {"La": 4.18, "Mg": 2.14, "O": -2.47, "Zr": 4.99}}, "run_times": ["r²SCAN+rVV10 relaxation, perturbation theory with a field and Allen–Feldman sums in our DFT code (103 atoms): 637 s on 16 vCPUs (AMD EPYC)."]}